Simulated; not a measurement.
{"formula": "Ti2NiPd", "space_group": "Pm", "property": "a calculation that gave no result", "of": {"calculation": "magnetocrystalline anisotropy", "settings": {"functional": "r2SCAN", "self-consistent": false}}, "method": {"name": "magnetocrystalline anisotropy, for the crystal as relaxed in r²SCAN", "program": "dft"}, "caution": "The crystal's structure or ground state is in some doubt; see the notes after the results.", "structure": {"cell": {"a": 2.773, "b": 4.378, "c": 4.798, "beta": 96.01}, "sites": [["Ti", "1a", 0, 0, 0], ["Ti", "1b", 0.1598, 0.5, 0.6018], ["Ni", "1a", 0.6036, 0, 0.4871], ["Pd", "1b", 0.5588, 0.5, 0.1324]], "relaxed_in": "r²SCAN", "starting_structure": "a calculated one from the Open Quantum Materials Database"}, "ground_state": {"method": "r²SCAN", "program": "dft", "energy_above_hull_meV_per_atom": 62, "magnetic_order": "antiferromagnetic", "kind_of_order_is_decided_in_this_method": false}, "notes_on_the_results": {"notes": ["The anisotropy is not settled, since the spins' response to spin–orbit coupling could not be solved.", "The remaining notes are on the crystal's structure and ground state.", "The magnetic order is undecided, since the lowest states are too close to rank with confidence. DFT often gives a metal weak moments that the real one lacks, so this one's may not be real."]}, "run_times": {"this_calculation": ["r²SCAN single point with force-theorem magnetic anisotropy, stopped by an error (8 atoms, 364 k-points, spin-polarised): 49 s on 16 vCPUs (AMD EPYC)."]}}